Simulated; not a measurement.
{"fragment": "ring-C6", "formula": "C6", "abbreviations": {"ring-C6": "a ring of bare carbon atoms, C6"}, "face": "CsCl-type RuSi(110)", "about": "Part of a survey of atoms and small clusters of C, B, Si and P, some with N or O, which a precursor or co-reactant might leave in the thermal atomic layer deposition of RuSi on itself. The slab was cut from the crystal at rev-vdW-DF2's lattice (a = 2.931 Å), and is 6.3 Å thick, with its lowest 50% of atoms held and Ru and Si outermost. In rev-vdW-DF2 it had the lowest surface energy of 8 endings of 5 low-index faces that aren't polar, each in its smallest cell, at chemical potentials midway between those of the film's equilibria with its two neighbouring solids. In rev-vdW-DF2's tests of this slab with Cl, CO and an adatom, a finer k-mesh than the energies' moved an energy of adsorption by up to 0.03 eV (1.5%), a wider cell (where the site was the same) by 0.02 eV (1.1%), and more held layers by 0.04 eV (2.2%), where the percentages are of those energies' mean size. The film is taken to be this form of the crystal, though it may grow in another, or be amorphous.", "method": "Plane-wave PAW DFT. rev-vdW-DF2 made the structures and vibrations, from starts that learned potentials proposed, and r²SCAN+rVV10, optB88-vdW and RPBE are single points on those structures. optB88-vdW is close kin to rev-vdW-DF2, so their agreement shows little, and RPBE has no dispersion, so it binds large fragments too weakly. A star marks what is adsorbed. Each fragment is alone in its cell on a clean face, where a film that grows is crowded and rough. Energies are electronic, with no zero-point energy unless they say so. The slab is Ru32Si32, with its lowest 32 atoms held, in a cell of 0.97 nm² by 20 Å, with a dipole correction. Its k-mesh is 2×2 shifted for structures and 3×3 for energies, which are extrapolated from a Gaussian smearing of 0.2 eV. Each energy had a search for lower electronic states. rev-vdW-DF2's also tested for a magnet, and the other methods have spin only where it found one. Free molecules and solids were relaxed in rev-vdW-DF2 too, in cells and meshes of their own, and each method has one cutoff for them and the slab. Atoms count as bonded within 1.22 times the sum of their covalent radii plus 0.1 Å, and hollows of different stacking aren't told apart. Wavenumbers are with the slab held still, so by the reduced mass the stretch of a bond to one of its atoms is too low, by up to about half where that atom is much the lighter.", "search": "The learned potential PET-MAD relaxed 112 starts, which were made by docking it at random sites. It then tried 96 changes to the lowest. Another learned potential relaxed 144 more starts. DFT relaxed 2 of the proposed structures.", "known_errors": ["Against 9 binding energies of H, O and small molecules on Ru, Rh and Ir, derived from measurements, the mean absolute error was 0.33 eV (29% of the mean size) in rev-vdW-DF2, 0.49 (43%) in r²SCAN+rVV10, 0.33 (29%) in optB88-vdW and 0.29 (25%) in RPBE. In rev-vdW-DF2, all of them were too strong. RPBE's error is mostly that of NH₃ and two alkanes, which it binds too weakly or not at all. In rev-vdW-DF2, 7 differences between them of over 0.2 eV (0.61 on average) were 25% off, and 100% had the right sign. So rev-vdW-DF2 missed our pass mark (0.2 eV and 25%, with differences under 50% off and 85% right in sign). Trends between faces are barely tested. No measured case had a halogen, a precursor or a large ligand, or was on Mo or a compound.", "No measured case had B, Si, P, a bare cluster or a C–C scission, and the error in an energy of formation grows with each atom.", "A random 75 early fragments were searched again, about three times as hard and from another seed. In rev-vdW-DF2 that found a state over 0.1 eV lower (3% of a mean formation energy) in 6 of them, by at most 0.8 eV. The larger ones among them had had about 50 to 65 starts on PET-MAD, where later ones have 112."], "formation_energy_eV": {"reaction": "6 CH4(g) → ring-C6* + 12 H2(g)", "rev-vdW-DF2": 11.62, "r²SCAN+rVV10": 12.86, "optB88-vdW": 11.41, "RPBE": 13.75, "range": "2.34 eV, 19% of their mean size (1.45 eV without RPBE)", "signs": "agree"}, "formation_energy_per_atom_eV": {"rev-vdW-DF2": 1.94, "r²SCAN+rVV10": 2.14, "optB88-vdW": 1.9, "RPBE": 2.29}, "in_rev-vdW-DF2": {"bonded": "C to 1 Ru and 1 Si (×4); C to 2 Ru (×2)", "bonds_to_the_slab_Å": {"C1–Si(s)": [1.88], "C1–Ru(s)": [2.22], "C2–Ru(s)": [2.09, 2.18], "C3–Si(s)": [1.9], "C3–Ru(s)": [2.16], "C4–Si(s)": [1.9], "C4–Ru(s)": [2.16], "C5–Ru(s)": [2.09, 2.18], "C6–Si(s)": [1.88], "C6–Ru(s)": [2.22]}, "own_bonds_Å": {"C1–C2": 1.45, "C2–C3": 1.45, "C3–C4": 1.46, "C4–C5": 1.45, "C1–C6": 1.47, "C5–C6": 1.45}, "bader_charge_e": -3.38, "bader_charges_e": {"C1": -0.76, "C2": -0.24, "C3": -0.69, "C4": -0.69, "C5": -0.24, "C6": -0.76}, "work_function_eV": {"clean": 5.14, "with_it": 4.79}, "d_band_centre_of_the_bonded_atoms_when_clean_eV": -1.33, "largest_move_of_a_slab_atom_Å": 1.37, "wavenumbers_cm-1": "346 368 388 431 486 493 559 570 668 671 733 941 957 1014 1086 1137 1202 1223", "poses_and_their_eV_above_it_on_the_structures_mesh": [["C to 1 Ru and 1 Si (×4); C to 2 Ru (×2)", 0.0], ["C to 2 Ru (×2); C to 1 Ru and 1 Si (×4)", 0.22]], "structure_Å": "C1 0.00 0.00 1.67; C2 1.43 -0.09 1.48; C3 2.00 -1.43 1.41; C4 1.16 -2.62 1.41; C5 -0.29 -2.52 1.48; C6 -0.85 -1.20 1.67; Si(s) -0.98 1.49 1.09; Ru(s) 0.47 -1.24 -0.11; Ru(s) 2.27 1.02 -0.08; Si(s) 3.39 -1.52 0.11; Si(s) 1.71 -3.89 0.11; Ru(s) -1.06 -3.68 -0.08; Si(s) -2.59 -0.78 1.09"}, "notes_on_the_results": {"doubts": ["It moves an atom of the slab by 1.37 Å, so it doesn't simply lie on the face as that was cut."]}, "run_times": ["a search for a fragment's poses with the learned potential PET-MAD (70 atoms): 428 s on 16 vCPUs (AMD EPYC).", "relaxations with a learned potential, and not DFT (70 atoms): 18 s on one shared H100.", "rev-vdW-DF2 relaxation of a slab, 3 runs (64 to 70 atoms): 22 to 41 s each on 16 vCPUs (AMD EPYC).", "rev-vdW-DF2 single point on a slab, with a search for lower electronic states, 3 runs (64 to 70 atoms): 17 to 314 s each on 16 vCPUs (AMD EPYC, Intel Xeon).", "r²SCAN+rVV10 single point on a slab, with a search for lower electronic states, 2 runs (64 to 70 atoms): 60 to 117 s each on 16 vCPUs (AMD EPYC, Intel Xeon).", "optB88-vdW single point on a slab, with a search for lower electronic states, 2 runs (64 to 70 atoms): 28 to 37 s each on 16 vCPUs (AMD EPYC, Intel Xeon).", "RPBE single point on a slab, with a search for lower electronic states, 2 runs (64 to 70 atoms): 20 to 24 s each on 16 vCPUs (AMD EPYC).", "rev-vdW-DF2 force constants of an adsorbate by finite differences in the DFT code (70 atoms): 394 s on 16 vCPUs (AMD EPYC)."]}